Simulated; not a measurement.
{"formula": "C12H10AgN3O5", "space_group": "C2", "property": "relaxed structure and formation energy", "method": {"name": "r²SCAN+rVV10", "program": "dft", "known_error": "On molecular and organic crystals with hydrogen in our tests, none with a Hubbard U, it put 14 formation energies 0.1 eV per atom below their measured enthalpies, and made volumes 5% too small, on average. Its competing phases and elements may have used any of our builds. Put on one zero, their energies agreed within 0.13 meV per atom in nine of ten, but about one magnetic run in fifty ended in another state."}, "notes": ["The hull is built from a list of measured and predicted phases of these elements, in the same method. Most of those were relaxed by a learned potential and then loosely by DFT, which in a few left the potential's cell as it was.", "In our tests the cohesive energies of 22 transition metals missed by 0.4 eV per atom on average, and a compound carries its elements' errors in proportion.", "The formation energy leaves out zero-point energy, which matters with so much hydrogen.", "The cohesive energy is relative to free atoms, and not to free molecules.", "An organic compound can lie far above the hull and still keep, since its bonds change only over high barriers.", "The groups are judged by their atoms' distances, and leave out bonds to metals.", "A label such as C1 counts that element's sites, in the structure's order.", "The formation energy is relative to fcc Ag, graphite, O₂ molecules, N₂ molecules and H₂ molecules.", "Our list of phases has no other structure of this formula, so none was compared.", "r²SCAN+rVV10 puts Cu's and Ag's filled d levels too high, so such a compound's gap is typically 0.6 to 1.1 eV too narrow, and can close."], "values": {"formation_energy_eV_per_atom": -0.144, "energy_above_hull_meV_per_atom": 408, "cohesive_energy_eV_per_atom": 4.91, "band_gap_eV": 2.07, "gap_is_direct": true, "least_direct_gap_eV": 2.07, "density_g_per_cm3": 2.08, "volume_Å3_per_atom": 9.89, "magnetic_order": "none", "covalent_groups_of_non_metals_per_formula_unit": {"C6H5NO": 2, "NO3": 1}, "dimensions_of_bonding": 0, "is_polar": true, "nearest_neighbours_Å": {"C–H": 1.08, "C–O": 1.22, "O–N": 1.25, "C–N": 1.34, "C–C": 1.38, "Ag–N": 2.2}, "neighbours": {"Ag": "2 N at 2.20 Å (155° apart) and 2 O at 2.57 Å [AgN₂O₂, with angles of 50, 88, 115 and 155°; 1 more N at 2.96 Å]", "C1 and C2": "1 H at 1.08 to 1.09 Å, 1 N at 1.34 Å and 1 C at 1.39 Å (N–C–C 123°)", "C3": "3 C (2 at 1.39 and 1 at 1.47 Å)", "C4": "1 H at 1.10 Å, 1 O at 1.22 Å and 1 C at 1.47 Å (O–C–C 124°)", "C5 and C6": "1 H at 1.08 Å and 2 C at 1.38 to 1.39 Å (C–C–C 118 to 119°)", "O1": "1 N at 1.25 Å", "O2": "1 N at 1.26 Å and 1 Ag at 2.57 Å (N–O–Ag 95°)", "O3": "1 C at 1.22 Å", "N1": "3 O (1 at 1.25 and 2 at 1.26 Å)", "N2": "2 C at 1.34 Å (118° apart) and 1 Ag at 2.20 Å", "H1, H2, H3, H4 and H5": "1 C at 1.08 to 1.10 Å"}, "shortest_distances_of_other_pairs_Å": {"Ag–Ag": 3.54}, "lowest_mixture_of_other_formulas": [{"formula": "NH4HCO3", "space_group": "Pccn", "share_of_atoms": 0.403, "formation_energy_eV_per_atom": -0.965, "structure_is_from": "the Materials Project"}, {"formula": "C", "share_of_atoms": 0.327}, {"formula": "NH4CH2O2N", "space_group": "Ibam", "share_of_atoms": 0.222, "formation_energy_eV_per_atom": -0.731, "structure_is_from": "the Materials Project"}, {"formula": "Ag", "share_of_atoms": 0.032}, {"formula": "N2", "space_group": "P4_2/mnm", "share_of_atoms": 0.016, "formation_energy_eV_per_atom": -0.047, "structure_is_from": "the Materials Project"}], "energy_above_that_mixture_meV_per_atom": 408}, "measured": ["Measured at 100 K: a = 22.493 Å, b = 7.812 Å, c = 3.682 Å and β = 91.73° (Badr et al., Applied Sciences, 2020; COD 1558797). The relaxed volume is 5.2% smaller. In the measured cell, the relaxed fractional coordinates put every atom but H within 0.08 Å of its measured place, and every H within 0.22 Å. A measured place of H is often rough, above all where it was found with X-rays, which hardly see H and put it too near the atom that it is bonded to.", "Measured: volume 10.43 Å³/atom (100 K, diffraction).", "Measured: volume 10.73 Å³/atom (198 K, diffraction)."], "structure": {"cell": {"a": 22.259, "b": 7.771, "c": 3.545, "beta": 90.96}, "sites": [["Ag", "2a", 0, -0.003, 0], ["C", "4c", 0.0945, 0.2225, 0.4112], ["C", "4c", 0.1248, 0.9396, 0.4023], ["C", "4c", 0.148, 0.2733, 0.5865], ["C", "4c", 0.1552, 0.4568, 0.6763], ["C", "4c", 0.1791, 0.9796, 0.5807], ["C", "4c", 0.1912, 0.1491, 0.6742], ["O", "2a", 0, 0.4556, 0], ["O", "4c", 0.044, 0.6978, 0.8727], ["O", "4c", 0.1963, 0.5147, 0.8687], ["N", "2a", 0, 0.616, 0], ["N", "4c", 0.0828, 0.0586, 0.3191], ["H", "4c", 0.06, 0.3167, 0.3412], ["H", "4c", 0.1137, 0.8092, 0.3187], ["H", "4c", 0.1192, 0.5407, 0.5638], ["H", "4c", 0.211, 0.8783, 0.6451], ["H", "4c", 0.2331, 0.1845, 0.8143]], "relaxed_in": "r²SCAN+rVV10", "before_relaxation": {"source": "a measured one from the Crystallography Open Database", "space_group": "C2", "cell": {"a": 22.493, "b": 7.812, "c": 3.682, "beta": 91.73}, "sites": [["Ag", "2a", 0, 0, 0], ["C", "4c", 0.0938, 0.2253, 0.4184], ["C", "4c", 0.1222, 0.9436, 0.4101], ["C", "4c", 0.1467, 0.2743, 0.5959], ["C", "4c", 0.1555, 0.4569, 0.688], ["C", "4c", 0.1763, 0.9779, 0.5892], ["C", "4c", 0.1887, 0.1487, 0.6814], ["O", "2a", 0, 0.4578, 0], ["O", "4c", 0.0437, 0.6978, 0.8888], ["O", "4c", 0.1969, 0.5113, 0.8681], ["N", "2a", 0, 0.6151, 0], ["N", "4c", 0.0813, 0.0631, 0.3243], ["H", "4c", 0.0651, 0.3112, 0.3611], ["H", "4c", 0.1137, 0.8284, 0.3445], ["H", "4c", 0.1266, 0.5365, 0.5995], ["H", "4c", 0.2038, 0.8889, 0.6468], ["H", "4c", 0.2253, 0.1783, 0.8006]]}}, "notes_on_the_results": {"notes": ["DFT reaches this structure both by itself and after a learned potential has taken the relaxation's first steps. No distortion of lower symmetry was looked for, except any that an order of spins or orbitals brings, so the crystal may be unstable against one.", "Its volume ends 5% smaller than in the measured structure from which it began. The calculation leaves out thermal and zero-point expansion.", "The strongest bonds, judged by their lengths, form separate AgC₁₂O₅N₃H₁₀ groups, and the shortest contact between those is O–H at 2.09 Å. Between atoms other than H it is C–O at 3.05 Å.", "No moments survive from a start with parallel spins.", "The band gap is direct, at the zone-boundary point k = (0, 0, 0.5). Here k is in the reciprocal axes of the conventional cell."]}, "run_times": {"relaxation_and_ground_state": ["The learned potential PET-MAD, first guess at the structure, which DFT may not use (31 atoms): 32 s on 4 vCPUs (AMD EPYC).", "r²SCAN+rVV10 single point, 2 runs (31 atoms, 30 k-points, spin-polarised): 11 to 13 s each on 16 vCPUs (AMD EPYC).", "r²SCAN+rVV10 relaxation, 5 runs (31 atoms): from 11 s (35 k-points, 2 steps) to 32 s (30 k-points, 17 steps) on 16 vCPUs (AMD EPYC), summing to 86 s.", "r²SCAN+rVV10 single point with band energies, 3 runs (31 atoms, 35 k-points): from 9 s (bands at 11 k-points) to 14 s (bands at 70 k-points) on 16 vCPUs (AMD EPYC), summing to 35 s.", "Together these used 41 vCPU-minutes."]}}